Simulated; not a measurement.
{"formula": "Y2Zr8O19", "space_group": "P-4m2", "property": "piezoelectric response", "method": {"name": "r²SCAN, from the Berry phases and stresses of strained cells, the Born charges and the vibrations at Γ, at 0 K", "program": "dft", "known_error": "In our tests of r²SCAN on three crystals like wurtzite, d₃₃ was 2 to 20% from the measured one, and a soft crystal's coefficients, or those whose electrons' and atoms' parts largely cancel, can be much further off."}, "notes": ["The remaining notes are on the crystal's structure and ground state.", "The gap in r²SCAN is typically 20 to 30% too narrow, by our tests."], "structure": {"cell": {"a": 3.623, "c": 26.03}, "sites": [["Y", "2g", 0, 0.5, 0.4415], ["Zr", "2g", 0, 0.5, 0.0488], ["Zr", "2g", 0, 0.5, 0.2454], ["Zr", "2g", 0, 0.5, 0.6555], ["Zr", "2g", 0, 0.5, 0.8532], ["O", "1a", 0, 0, 0], ["O", "1b", 0.5, 0.5, 0], ["O", "1c", 0.5, 0.5, 0.5], ["O", "2e", 0, 0, 0.1017], ["O", "2e", 0, 0, 0.2028], ["O", "2e", 0, 0, 0.3031], ["O", "2e", 0, 0, 0.4022], ["O", "2f", 0.5, 0.5, 0.0942], ["O", "2f", 0.5, 0.5, 0.1898], ["O", "2f", 0.5, 0.5, 0.287], ["O", "2f", 0.5, 0.5, 0.3855]], "relaxed_in": "r²SCAN", "starting_structure": "a calculated one from the Alexandria database"}, "values": {"largest_longitudinal_e_C_per_m2": null, "largest_longitudinal_d_pC_per_N": null, "largest_shear_d_pC_per_N": null, "size_of_hydrostatic_d_pC_per_N": null, "largest_longitudinal_g_mV_m_per_N": null, "largest_thickness_coupling_k2_percent": null, "largest_shear_thickness_coupling_k2_percent": null, "largest_clamped_film_e31f_C_per_m2": null, "largest_harvesting_figure_GPa": null, "e_C_per_m2": null, "d_pC_per_N": null}, "ground_state": {"method": "r²SCAN", "program": "dft", "energy_above_hull_meV_per_atom": 103, "magnetic_order": "none"}, "notes_on_the_results": {"notes": ["No reliable coefficients were found. A vibration at Γ is imaginary, at 54i cm⁻¹, so in r²SCAN the crystal would distort, unless zero-point motion or heat holds it. The response to a strain is given only at a minimum. That vibration's kinetic energy is 85% O and 11% Zr. Moving the atoms along the vibration at 54i cm⁻¹ would lower the space group to Pmm2."]}, "run_times": {"this_property": ["r²SCAN DFPT Γ-point phonons, permittivity and Born charges with their ground state (29 atoms, 64 k-points, further k-points of its own for the field's response): 3.7 min on 16 vCPUs (AMD EPYC)."]}}